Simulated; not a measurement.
{"formula": "C16H12O5Zn", "space_group": "P2/c", "property": "electric field gradients and quadrupole couplings", "method": {"name": "r²SCAN+rVV10", "program": "dft", "known_error": "In our tests on 74 crystals, 83 quadrupole couplings of various elements lay typically 10% from the measured ones, and within 25% four times in five, though small ones can be far off."}, "notes": ["The gradients are for atoms at rest. Vzz is the tensor's principal value of largest size. A coupling is the size of eQVzz/h, for the isotope's tabulated quadrupole moment Q (Stone, IAEA, INDC(NDS)-0833, 2021). A site's number counts its element's sites in the structure's order.", "Our tests had no ²H. Where water or a CH₃, NH₃ or NH₄ group turns, a measured coupling is an average, and can be far smaller.", "The remaining notes are on the crystal's structure and ground state.", "The gap in r²SCAN+rVV10 is typically 20 to 30% too narrow, by our tests."], "caution": "Some of these results are doubtful; see the notes after them.", "values": {"sites": {"Zn": {"Vzz_1e21_V_per_m2": -5.71, "asymmetry": 0.53, "Vzz_axis": "at 18° to its shortest bond (to O)", "isotope": "67Zn", "quadrupole_coupling_size_MHz": 16.8, "highest_NQR_line_MHz": 4.82}, "H1": {"Vzz_1e21_V_per_m2": 3.19, "asymmetry": 0.14, "isotope": "2H", "quadrupole_coupling_size_MHz": 0.221, "highest_NQR_line_MHz": 0.173}, "H2": {"Vzz_1e21_V_per_m2": 2.84, "asymmetry": 0.05, "isotope": "2H", "quadrupole_coupling_size_MHz": 0.196, "highest_NQR_line_MHz": 0.149}, "H3": {"Vzz_1e21_V_per_m2": 2.83, "asymmetry": 0.04, "isotope": "2H", "quadrupole_coupling_size_MHz": 0.196, "highest_NQR_line_MHz": 0.149}, "H4": {"Vzz_1e21_V_per_m2": 2.86, "asymmetry": 0.07, "isotope": "2H", "quadrupole_coupling_size_MHz": 0.198, "highest_NQR_line_MHz": 0.152}, "H5": {"Vzz_1e21_V_per_m2": 2.88, "asymmetry": 0.06, "isotope": "2H", "quadrupole_coupling_size_MHz": 0.199, "highest_NQR_line_MHz": 0.152}, "H6": {"Vzz_1e21_V_per_m2": 2.81, "asymmetry": 0.08, "isotope": "2H", "quadrupole_coupling_size_MHz": 0.194, "highest_NQR_line_MHz": 0.149}, "C1": {"Vzz_1e21_V_per_m2": 3.89, "asymmetry": 0.47}, "C2": {"Vzz_1e21_V_per_m2": 2.27, "asymmetry": 0.55}, "C3": {"Vzz_1e21_V_per_m2": 3.49, "asymmetry": 0.09}, "C4": {"Vzz_1e21_V_per_m2": 3.52, "asymmetry": 0.07}, "C5": {"Vzz_1e21_V_per_m2": 2.79, "asymmetry": 0.16}, "C6": {"Vzz_1e21_V_per_m2": 2.61, "asymmetry": 0.33}, "C7": {"Vzz_1e21_V_per_m2": 3.15, "asymmetry": 0.21}, "C8": {"Vzz_1e21_V_per_m2": 2.7, "asymmetry": 0.49}, "O1": {"Vzz_1e21_V_per_m2": -14.5, "asymmetry": 0.5, "isotope": "17O", "quadrupole_coupling_size_MHz": 8.96, "highest_NQR_line_MHz": 2.57}, "O2": {"Vzz_1e21_V_per_m2": -14.4, "asymmetry": 0.54, "isotope": "17O", "quadrupole_coupling_size_MHz": 8.94, "highest_NQR_line_MHz": 2.55}, "O3": {"Vzz_1e21_V_per_m2": -11.0, "asymmetry": 0.82, "isotope": "17O", "quadrupole_coupling_size_MHz": 6.82, "highest_NQR_line_MHz": 1.86}}}, "structure": {"cell": {"a": 14.733, "b": 6.33, "c": 7.013, "beta": 92.39}, "sites": [["Zn", "2e", 0, 0.1902, 0.25], ["H", "4g", 0.0268, 0.4035, 0.6565], ["H", "4g", 0.1728, 0.4626, 0.4507], ["H", "4g", 0.2834, 0.1146, 0.179], ["H", "4g", 0.3264, 0.3963, 0.9164], ["H", "4g", 0.4389, 0.0238, 0.6421], ["H", "4g", 0.4604, 0.2835, 0.9467], ["C", "4g", 0.1253, 0.083, 0.5916], ["C", "4g", 0.2184, 0.1659, 0.569], ["C", "4g", 0.2315, 0.3682, 0.4943], ["C", "4g", 0.2938, 0.0421, 0.6217], ["C", "4g", 0.3181, 0.4467, 0.4751], ["C", "4g", 0.3804, 0.1204, 0.6005], ["C", "4g", 0.3948, 0.3248, 0.5295], ["C", "4g", 0.4874, 0.4006, 0.5202], ["O", "2e", 0, 0.5012, 0.25], ["O", "4g", 0.0572, 0.1936, 0.538], ["O", "4g", 0.1181, 0.0972, 0.1678]], "relaxed_in": "r²SCAN+rVV10", "starting_structure": "a measured one from the Crystallography Open Database"}, "ground_state": {"method": "r²SCAN+rVV10", "program": "dft", "energy_above_hull_meV_per_atom": 159, "magnetic_order": "none"}, "notes_on_the_results": {"notes": ["Where the asymmetry is near 1, Vzz's sign and axis say little."]}, "run_times": {"this_property": ["r²SCAN+rVV10 single point with electric field gradients (68 atoms, 60 k-points): 22 s on 16 vCPUs (AMD EPYC)."]}}